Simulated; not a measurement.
{"formula": "AgCuS", "space_group": "Cmcm", "property": "refractive index and optical absorption", "method": {"name": "r²SCAN by independent particles, moved to HSE06's gap, without excitons, local fields, phonons or spin–orbit coupling", "program": "dft", "known_error": "In our tests on 54 crystals with direct gaps over 1.2 eV, it missed the refractive index measured below the gap by 3% on average, while Abbe numbers were about a quarter too high, and absorption near the edge was often only half the measured."}, "notes": ["The onsets share the error of HSE06's gap. In our tests on 80 compounds of Cu or Ag, HSE06 missed the measured gap by 0.35 eV on average, and was usually too narrow.", "Coordinates of k are in the reciprocal axes of the conventional cell.", "The remaining notes are on the crystal's structure and ground state.", "r²SCAN puts Cu's and Ag's filled d levels too high, so such a compound's gap is typically 0.6 to 1.1 eV too narrow, and can close."], "caution": "Some of these results are doubtful; see the notes after them.", "values": {"refractive_index_at_long_wavelengths": 2.97, "electronic_permittivity": 8.85, "refractive_index_at_589_nm": 3.24, "refractive_index_at_589_nm_by_polarisation": {"along a": 3.67, "along b": 2.96, "along c": 3.06}, "birefringence_at_long_wavelengths": 0.289, "birefringence_at_589_nm": 0.708, "abbe_number": null, "onset_of_direct_absorption_at_1_per_μm_eV": 1.31, "onset_above_band_gap_eV": 0.29, "onset_of_direct_absorption_at_10_per_μm_eV": 2.31, "direct_absorption_at_589_nm_per_μm": 7.4, "efficiency_of_an_ideal_solar_cell_0.5_μm_thick_by_direct_absorption_percent": 25.2}, "structure": {"cell": {"a": 3.93, "b": 6.766, "c": 8.273}, "sites": [["Ag", "4a", 0, 0, 0], ["Cu", "4c", 0, 0.4709, 0.25], ["S", "4c", 0, 0.8071, 0.25]], "relaxed_in": "r²SCAN", "starting_structure": "a measured one from the Crystallography Open Database"}, "ground_state": {"method": "r²SCAN", "program": "dft", "energy_above_hull_meV_per_atom": 17, "magnetic_order": "none"}, "notes_on_the_results": {"notes": ["Every transition is moved up by 0.60 eV, which makes the least direct gap 1.02 eV, as in HSE06. That is also its band gap.", "The transition across r²SCAN's least direct gap, at a point near k = (0, 0.07, 0), is weak: its Kane energy 2|p|²/m is 0.04 eV, as a mean over polarisations (0.11 along a, 0.00 along b and 0.00 along c). The first transition at that point whose mean Kane energy is 1 eV or more lies 0.31 eV higher.", "Some polarisation reaches 1 per μm at 1.29 eV, and at 1.47 eV all of them do, a spread of 0.18 eV. By axis, it is first reached at 1.46 eV along a, 1.29 eV along b and 1.47 eV along c.", "Up to 8 eV, the mean ε₂, smoothed, has peaks of 3.1 at 1.6 eV, 6.5 at 2.6 eV, 8.8 at 3.8 eV and 8.1 at 6.1 eV.", "Light of 589 nm lies above the direct gap, so the index there is the real part of a complex one, which we haven't tested and which can change fast with the wavelength. The mean index rises by 0.1288 from 656 to 486 nm, for an Abbe number of 17.4, which doesn't count, since the crystal absorbs at or near those wavelengths.", "Sunlight (AM1.5G) offers 46.9 mA/cm² above the band gap of 1.02 eV, of which a film 500 nm thick on a mirror, with no reflection at its front, absorbs 37.6. With only the radiative loss of a perfect absorber with that gap, a film's efficiency would be 25.2%. That is as uncertain as the absorption near the edge.", "The shift exceeds the gap that it corrects, so the strength of the absorption near the edge is uncertain."]}, "run_times": {"this_property": ["HSE06 single point with band energies (6 atoms, 144 k-points, bands at 5 k-points): 16 s on 16 vCPUs (AMD EPYC).", "r²SCAN single point with independent-particle optics, 2 runs (6 atoms, 288 k-points): 13 s (1 k-point for the optics, 8 empty bands) and 3.8 min (23 empty bands) on 4 vCPUs (AMD EPYC).", "Together these used 20 vCPU-minutes."]}}